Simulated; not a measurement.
{"formula": "Na3PaPu2Se6", "space_group": "C2/m", "property": "relaxed structure and formation energy", "method": {"name": "r²SCAN+rVV10", "program": "dft", "known_error": "On compounds of Pa to Cm in our tests, with or without rVV10, it missed over 50 measured formation enthalpies by 0.07 to 0.08 eV per atom and 147 volumes by 2.2% on average."}, "notes": ["A learned potential took the relaxation's first steps, and DFT finished it. No distortion of lower symmetry was looked for, except any that an order of spins or orbitals brings, so the crystal may be unstable against one.", "The values with spin–orbit coupling rest on a further run, with no atom moved and the spins started along c. All the others leave it out. With Pa to Cm we haven't tested the coupling's effect on the formation energy against measurement, and it can differ much between functionals and between programs.", "The hull is built from a list of measured and predicted phases of these elements, in the same method. Most of those were relaxed by a learned potential and then loosely by DFT, which in a few left the potential's cell as it was.", "In our tests the cohesive energies of Th to Cm missed by up to 1 eV per atom.", "The density takes Pu's mass number as 244.", "The states at the Fermi level are averaged over about 0.1 eV.", "A label such as Na1 counts that element's sites, in the structure's order.", "The formation energy is relative to bcc Na, tetragonal Pa, distorted δ-Pu (not its usual form, antiferromagnetic in r²SCAN+rVV10, unlike the real metal) and trigonal Se.", "Our list of phases has no other structure of this formula, so none was compared.", "Few compounds of Pa have been made, so a missing competing phase is likelier than usual.", "A partly filled 5f shell has several states in r²SCAN, and a calculation can end in one that is up to 0.1 eV per atom above the lowest, with another gap and another ranking of the magnetic orders.", "The moments on protactinium and plutonium are the spins alone, without the orbital moment, which opposes the spin and is usually as large or larger. The real moments on protactinium and plutonium, and their order, may be quite different, or they may vanish. With five 5f electrons plutonium's real moment is about 1 μB at most, and with six it is zero, so a larger spin here doesn't mean a larger real moment.", "Protactinium and plutonium have no stable isotopes, so this crystal is radioactive.", "r²SCAN puts the filled 5f levels of protactinium and plutonium too high and the empty ones too low, which can close a gap, and then makes its magnetic order unreliable.", "r²SCAN+rVV10 can give a metal moments that are too large, or that the real one lacks, and can choose the wrong order."], "caution": "Some of these results are doubtful; see the notes after them.", "structure": {"cell": {"a": 7.297, "b": 12.716, "c": 7.267, "beta": 109.76}, "sites": [["Na", "2a", 0, 0, 0], ["Na", "4g", 0, 0.3316, 0], ["Pa", "2d", 0, 0.5, 0.5], ["Pu", "4h", 0, 0.1666, 0.5], ["Se", "4i", 0.2527, 0, 0.7367], ["Se", "8j", 0.2417, 0.3375, 0.739]], "relaxed_in": "r²SCAN+rVV10", "before_relaxation": {"source": "a calculated one from the Alexandria database", "space_group": "C2/m", "cell": {"a": 7.28, "b": 12.611, "c": 7.387, "beta": 109.18}, "sites": [["Na", "2a", 0, 0, 0], ["Na", "4g", 0, 0.332, 0], ["Pa", "2d", 0, 0.5, 0.5], ["Pu", "4h", 0, 0.1667, 0.5], ["Se", "4i", 0.2523, 0, 0.7315], ["Se", "8j", 0.2401, 0.3375, 0.7328]]}}, "values": {"formation_energy_eV_per_atom": -1.697, "energy_above_hull_meV_per_atom": 2, "cohesive_energy_eV_per_atom": 4.52, "band_gap_eV": 0.0, "states_at_fermi_level_per_eV_per_atom": 0.7, "unenhanced_sommerfeld_coefficient_mJ_per_K2_per_mol_of_atoms": 1.66, "density_g_per_cm3": 6.6, "volume_Å3_per_atom": 26.44, "magnetic_order": "ferromagnetic", "kind_of_order_is_decided_in_this_method": false, "net_moment_μB_per_formula_unit": 12.0, "formation_energy_with_spin_orbit_eV_per_atom": -1.674, "band_gap_with_spin_orbit_eV": 0.0, "states_at_fermi_level_with_spin_orbit_per_eV_per_atom": 0.69, "dimensions_of_bonding": 3, "is_polar": false, "nearest_neighbours_Å": {"Pa–Se": 2.88, "Pu–Se": 2.95, "Na–Se": 3.0}, "neighbours": {"Na1": "6 Se (4 at 3.00 and 2 at 3.07 Å) [NaSe₆ octahedron]", "Na2": "6 Se (2 at 3.00, 2 at 3.03 and 2 at 3.06 Å) [NaSe₆ octahedron]", "Pa": "6 Se (2 at 2.88 and 4 at 2.89 Å) [PaSe₆ octahedron]", "Pu": "6 Se (2 at 2.95 and 4 at 2.96 Å) [PuSe₆ octahedron, angles 86 to 93°]", "Se1": "1 Pa at 2.88 Å, 2 Pu at 2.95 Å and 3 Na (2 at 3.03 and 1 at 3.07 Å)", "Se2": "1 Pa at 2.89 Å, 2 Pu at 2.96 Å and 3 Na (2 at 3.00 and 1 at 3.06 Å)"}, "lowest_mixture_of_other_formulas": [{"formula": "Na2PaSe3", "space_group": "C2/m", "share_of_atoms": 0.5, "formation_energy_eV_per_atom": -1.581, "structure_is_from": "OQMD"}, {"formula": "NaPu3Se4", "space_group": "Cmmm", "share_of_atoms": 0.333, "formation_energy_eV_per_atom": -1.846, "structure_is_by_analogy": true}, {"formula": "NaPuSe2", "space_group": "R-3m", "share_of_atoms": 0.167, "formation_energy_eV_per_atom": -1.763, "structure_is_by_analogy": true}], "energy_above_that_mixture_meV_per_atom": 2}, "notes_on_the_results": {"notes": ["Through its 6 Se, each Na shares edges with 6 Na, 2 Pa and 4 Pu, and corners with 2 Pa and 4 Pu. Through its 6 Se, Pa shares edges with 6 Na and 6 Pu, and corners with 6 Na. Through its 6 Se, Pu shares edges with 6 Na, 3 Pa and 3 Pu, and corners with 6 Na.", "The magnetic order is undecided, since the lowest states are too close to rank with confidence."]}, "run_times": {"relaxation_and_ground_state": ["The learned potential PET-OMat, first guess at the structure, which DFT may not use (12 atoms): 11 s on 4 vCPUs (AMD EPYC).", "r²SCAN+rVV10 single point (12 atoms, 32 k-points, spin-polarised): 3.5 min on 4 vCPUs (Intel Xeon).", "r²SCAN+rVV10 single point, 23 runs (spin-polarised): from 20 s (12 atoms, 160 k-points, light settings) to 13 min (12 atoms, 288 k-points) on 16 vCPUs, summing to 85 min.", "r²SCAN+rVV10 single point, 4 runs (spin-polarised): from 8.6 min (12 atoms, 320 k-points) to 1.8 h (48 atoms, 80 k-points) on 32 vCPUs (Intel Xeon), summing to 2.5 h.", "r²SCAN+rVV10 relaxation (12 atoms, 5×5×5 k-mesh, spin-polarised, 6 steps): 3.1 min on 16 vCPUs (AMD EPYC).", "r²SCAN+rVV10 single point, with its SCF unconverged (48 atoms, 80 k-points, spin-polarised): 70 min on 16 vCPUs (Intel Xeon).", "r²SCAN+rVV10 single point with band energies, 3 runs (12 atoms, 320 k-points, spin-polarised): from 4.8 min (bands at 27 k-points) to 9.6 min (bands at 73 k-points) on 32 vCPUs (Intel Xeon), summing to 21 min.", "r²SCAN+rVV10 single point with density of states (12 atoms, 4×4×4 k-mesh, 8×8×8 k-mesh for the density of states, spin-polarised): 2.7 min on 16 vCPUs (Intel Xeon).", "r²SCAN+rVV10+SOC single point with density of states (12 atoms, 4×4×4 k-mesh, 8×8×8 k-mesh for the density of states): 10 min on 16 vCPUs (Intel Xeon).", "Together these used 136 vCPU-hours."]}}